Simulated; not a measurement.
{"formula": "NiRh2S4", "space_group": "Fd-3m", "property": "surface energy and work function", "of": {"face": "(1 0 0)", "terminations": ["Ni, with Rh2S4 at 1.21 Å beneath it as cut", "Rh2S4, with Ni at 1.21 Å beneath it as cut"]}, "method": {"name": "r²SCAN on a slab", "program": "dft"}, "notes": ["Those differ slightly, which adds to the error of any difference between the runs, and can by itself fail a check.", "The cut breaks 8.5 Rh–S (2.37 Å) and 4.3 Ni–S (2.19 Å) bonds per nm², for the two new faces together.", "The slab's two sides differ, so its energy and stress are their means, and any pair of numbers is in the order of the terminations.", "The slab is bare and stoichiometric. A learned potential (PET-OMat) chose its cut and starting positions, from which r²SCAN relaxed it, with its middle held.", "The remaining notes are on the crystal's structure and ground state.", "Without a U, r²SCAN can turn an insulating sulfide or selenide with moments into a metal, as r²SCAN did GaV₄S₈ in our tests, though most such metals had no gap in HSE06 either."], "caution": "Some of these results are doubtful; see the notes after them.", "structure": {"origin_choice": 2, "cell": {"a": 9.682}, "sites": [["Ni", "8a", 0.125, 0.125, 0.125], ["Rh", "16d", 0.5, 0.5, 0.5], ["S", "32e", 0.2554, 0.2554, 0.2554]], "relaxed_in": "r²SCAN", "starting_structure": "a calculated one from the Materials Project", "slab": {"atoms": 84, "thickness_A": 14.5, "surface_cell": {"a": 6.84, "b": 13.69, "gamma": 90.0}}}, "values": {"mean_surface_energy_J_per_m2": null, "work_function_eV": null}, "ground_state": {"method": "r²SCAN", "program": "dft", "energy_above_hull_meV_per_atom": 0, "magnetic_order": "antiferromagnetic"}, "notes_on_the_results": {"notes": ["The slab, or the cell that it's set against, may not have kept the crystal's state of spins and orbitals. So its figures are unreliable, and none is given as a value.", "The remaining notes are on the crystal's structure and ground state.", "Only some starts reach its moments, and DFT often gives such a metal moments that the real one lacks, so this one's may not be real."], "on_the_method": {"known_error": "None applies, since it gives no value."}}, "run_times": {"this_property": ["The learned potential PET-OMat, first guess at the structure, which DFT may not use (28 atoms): 10 s on 4 vCPUs (AMD EPYC).", "The learned potential PET-OMat, screening and relaxations of candidate slabs, 3 runs (at most 96 atoms): from 2.2 min (1 face) to 6.4 min (5 faces) on 16 vCPUs, summing to 11 min.", "r²SCAN relaxation in a fixed cell, 2 runs (84 atoms, spin-polarised, cell with vacuum): 8.9 min (16 k-points, 6 steps) and 14 min (18 k-points, 7 steps) on 16 vCPUs (AMD EPYC).", "r²SCAN relaxation in a fixed cell (84 atoms, 16 k-points, spin-polarised, cell with vacuum, 7 steps): 9.0 min on 32 vCPUs (AMD EPYC).", "r²SCAN single point, 8 runs (spin-polarised): from 62 s (28 atoms, 64 k-points, cell with vacuum) to 15 min (84 atoms, 32 k-points, cell with vacuum) on 16 vCPUs (AMD EPYC), summing to 48 min.", "r²SCAN single point (84 atoms, 25 k-points, spin-polarised, cell with vacuum): 7.8 min on 32 vCPUs (AMD EPYC).", "r²SCAN relaxation in a fixed cell, with its SCF unconverged, 2 runs (spin-polarised, cell with vacuum): 5.4 min (28 atoms, 36 k-points) and 43 min (56 atoms, 24 k-points) on 16 vCPUs (AMD EPYC).", "r²SCAN relaxation in a fixed cell (28 atoms, 36 k-points, spin-polarised, cell with vacuum, 4 steps): 16 min on 16 vCPUs (AMD EPYC).", "r²SCAN relaxation in a fixed cell (56 atoms, 24 k-points, spin-polarised, cell with vacuum, 5 steps): 78 min on 32 vCPUs (AMD EPYC).", "Together these used 90 vCPU-hours.", "These runs were for 5 cuts of its faces together."]}}